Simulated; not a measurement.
{"formula": "ZnMn(SeO4)2", "space_group": "I-4m2", "property": "band gap", "method": {"name": "HSE06, without phonons or spin–orbit coupling", "program": "dft", "known_error": "In our tests on eight chalcogenides of divalent manganese, HSE06 missed the measured gap by 0.3 eV on average, and was about 1 eV too narrow in the one oxide."}, "notes": ["Whether the gap is direct is judged in the zone of the magnetic cell, which is twice as large as the crystal's primitive cell and folds its bands.", "Excitations within a partly filled d shell can absorb light far below this gap.", "The remaining notes are on the crystal's structure and ground state.", "r²SCAN+U can choose the wrong magnetic order, or give one to a crystal that really has none."], "values": {"band_gap_eV": 3.51, "gap_type": "indirect, but nearly direct", "least_direct_gap_eV": 3.52, "sizes_of_the_largest_moments_within_atomic_spheres_μB": {"Mn": 4.34}}, "structure": {"cell": {"a": 6.844, "c": 6.066}, "sites": [["Zn", "2a", 0, 0, 0], ["Mn", "2c", 0, 0.5, 0.25], ["Se", "2b", 0, 0, 0.5], ["Se", "2d", 0, 0.5, 0.75], ["O", "8i", 0.1837, 0, 0.6757], ["O", "8i", 0.314, 0, 0.077]], "relaxed_in": "r²SCAN+U (U = 1.7 eV on Mn)", "starting_structure": "a calculated one from the Alexandria database"}, "ground_state": {"method": "r²SCAN+U", "program": "dft", "energy_above_hull_meV_per_atom": 118, "band_gap_eV": 2.43, "magnetic_order": "antiferromagnetic"}, "run_times": {"this_property": ["HSE06 single point (24 atoms, 32 k-points, spin-polarised): 42 s on 16 vCPUs (AMD EPYC)."]}}